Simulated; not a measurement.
{"formula": "K2BaPa2O7", "space_group": "I4/mmm", "property": "electric field gradients and quadrupole couplings", "method": {"name": "r²SCAN", "program": "dft", "known_error": "In our tests on 74 crystals, 83 quadrupole couplings of various elements lay typically 10% from the measured ones, and within 25% four times in five, though small ones can be far off."}, "notes": ["The gradients are for atoms at rest. Vzz is the tensor's principal value of largest size. A coupling is the size of eQVzz/h, for the isotope's tabulated quadrupole moment Q (Stone, IAEA, INDC(NDS)-0833, 2021). A site's number counts its element's sites in the structure's order. The gradients are calculated with harder PAW data than usual, which can change the gradients at elements other than Pa by about a tenth.", "Spin–orbit coupling is left out, which can move the gradients at and beside Pa. In our tests it moved some heavy elements' by next to nothing, and Bi's in Bi₂Se₃ by over half.", "The remaining notes are on the crystal's structure and ground state.", "Few compounds of Pa have been made, so a missing competing phase is likelier than usual.", "Where empty 5f levels set the gap, that in r²SCAN can be far narrower than a hybrid functional's, and we haven't tested it against measurement.", "With spin–orbit coupling a gap in r²SCAN is usually too narrow, so it needn't be nearer the real one than the gap without."], "values": {"sites": {"K": {"Vzz_1e21_V_per_m2": -1.54, "asymmetry": 0.0, "isotope": "39K", "quadrupole_coupling_size_MHz": 2.24, "highest_NQR_line_MHz": 1.12}, "Ba": {"Vzz_1e21_V_per_m2": -0.77, "asymmetry": 0.0, "isotope": "137Ba", "quadrupole_coupling_size_MHz": 4.39, "highest_NQR_line_MHz": 2.19}, "Pa": {"Vzz_1e21_V_per_m2": 3.17, "asymmetry": 0.0, "Vzz_axis": "along c (towards a neighbouring O)"}, "O1": {"Vzz_1e21_V_per_m2": 0.5, "asymmetry": 0.0, "isotope": "17O", "quadrupole_coupling_size_MHz": 0.311, "highest_NQR_line_MHz": 0.093}, "O2": {"Vzz_1e21_V_per_m2": -2.49, "asymmetry": 0.0, "isotope": "17O", "quadrupole_coupling_size_MHz": 1.54, "highest_NQR_line_MHz": 0.462}, "O3": {"Vzz_1e21_V_per_m2": 1.4, "asymmetry": 0.64, "isotope": "17O", "quadrupole_coupling_size_MHz": 0.868, "highest_NQR_line_MHz": 0.244}}}, "structure": {"cell": {"a": 4.407, "c": 22.429}, "sites": [["K", "4e", 0, 0, 0.1946], ["Ba", "2a", 0, 0, 0], ["Pa", "4e", 0, 0, 0.4007], ["O", "2b", 0, 0, 0.5], ["O", "4e", 0, 0, 0.3111], ["O", "8g", 0, 0.5, 0.0884]], "relaxed_in": "r²SCAN", "starting_structure": "a guess, made by putting other elements into another crystal's structure, and relaxing or resizing it with learned potentials"}, "ground_state": {"method": "r²SCAN", "program": "dft", "energy_above_hull_meV_per_atom": 0, "magnetic_order": "none"}, "run_times": {"this_property": ["r²SCAN single point with electric field gradients (12 atoms, 243 k-points, 800 eV cutoff): 66 s on 4 vCPUs (Intel Xeon)."]}}